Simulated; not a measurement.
{"formula": "MnRu3Si2", "space_group": "P4/mmm", "property": "altermagnetism and spin splitting", "method": {"name": "r²SCAN", "program": "dft", "known_error": "Its classing of a given order agreed with a second analysis for all 137 antiferromagnets in our tests, so it is as sure as the calculated order and structure."}, "notes": ["In the calculated order, spins are opposed in half of the Mn–Mn pairs at 2.92 Å and in half at 4.13 Å. The real crystal's pattern can be another.", "The remaining notes are on the crystal's structure and ground state.", "r²SCAN can give a metal moments that are too large, or that the real one lacks, and can choose the wrong order."], "caution": "The crystal's structure or ground state is in some doubt; see the notes after the results.", "values": {"is_altermagnet": false, "largest_spin_moment_within_a_sphere_μB": 3.58}, "structure": {"cell": {"a": 2.92, "c": 8.953}, "sites": [["Mn", "1a", 0, 0, 0], ["Ru", "1d", 0.5, 0.5, 0.5], ["Ru", "2h", 0.5, 0.5, 0.1828], ["Si", "2g", 0, 0, 0.3335]], "relaxed_in": "r²SCAN", "starting_structure": "a calculated one from the Alexandria database"}, "ground_state": {"method": "r²SCAN", "program": "dft", "energy_above_hull_meV_per_atom": 61, "magnetic_order": "antiferromagnetic"}, "notes_on_the_results": {"notes": ["It isn't an altermagnet, since a translation takes one spin's atoms to the other's, which makes the two spins' bands the same at every k-point. None of the orders that were searched is one.", "The remaining notes are on the crystal's structure and ground state.", "In its magnetic order, a distortion shifts atoms by up to 0.01 Å, which is averaged out in the structure that is given."]}}